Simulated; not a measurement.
{"formula": "NaH2PO4·2H2O", "space_group": "P2_12_12_1", "property": "piezoelectric response", "method": {"name": "r²SCAN, from the Berry phases and stresses of strained cells, the Born charges and the vibrations at Γ, at 0 K", "program": "dft", "known_error": "In our tests of r²SCAN on three crystals like wurtzite, d₃₃ was 2 to 20% from the measured one, and a soft crystal's coefficients, or those whose electrons' and atoms' parts largely cancel, can be much further off."}, "notes": ["The H nuclei's zero-point motion is left out, and can change the response greatly where a hydrogen bond is short or a group of atoms turns easily.", "The coefficients are the independent ones of one domain, in Voigt's notation, with x along a and y in the plane of a and b. e is for a held strain, and d for a free crystal. Both change sign in the inverted crystal.", "The remaining notes are on the crystal's structure and ground state.", "The gap in r²SCAN is typically 20 to 30% too narrow, by our tests."], "caution": "Some of these results are doubtful; see the notes after them.", "values": {"largest_longitudinal_e_C_per_m2": 0.05, "largest_longitudinal_d_pC_per_N": 1.4, "largest_shear_d_pC_per_N": 3.2, "size_of_hydrostatic_d_pC_per_N": 0.0, "largest_longitudinal_g_mV_m_per_N": 31.8, "largest_thickness_coupling_k2_percent": 0.1, "largest_shear_thickness_coupling_k2_percent": 0.3, "largest_clamped_film_e31f_C_per_m2": 0.07, "largest_harvesting_figure_GPa": 0.1, "e_C_per_m2": {"e14": -0.02, "e25": -0.07, "e36": -0.03}, "d_pC_per_N": {"d14": -1.0, "d25": -3.2, "d36": -3.2}, "elastic_constants_GPa": {"C11": 29.3, "C12": 15.3, "C13": 23.2, "C22": 46.6, "C23": 25.3, "C33": 58.0, "C44": 18.2, "C55": 20.5, "C66": 10.6}}, "structure": {"cell": {"a": 6.548, "b": 7.183, "c": 11.259}, "sites": [["Na", "4a", 0.2175, 0.1091, 0.4216], ["H", "4a", 0.0143, 0.4347, 0.3766], ["H", "4a", 0.0159, 0.0959, 0.6518], ["H", "4a", 0.0936, 0.4713, 0.5039], ["H", "4a", 0.1244, 0.6495, 0.2556], ["H", "4a", 0.1427, 0.4709, 0.1802], ["H", "4a", 0.2252, 0.2654, 0.9669], ["P", "4a", 0.0419, 0.7839, 0.6517], ["O", "4a", 0.0236, 0.3785, 0.4554], ["O", "4a", 0.0452, 0.5453, 0.2264], ["O", "4a", 0.0528, 0.7741, 0.7847], ["O", "4a", 0.0687, 0.9872, 0.6022], ["O", "4a", 0.1823, 0.2204, 0.8846], ["O", "4a", 0.1977, 0.6653, 0.5861]], "relaxed_in": "r²SCAN", "starting_structure": "a measured one from the Crystallography Open Database"}, "ground_state": {"method": "r²SCAN", "program": "dft", "energy_above_hull_meV_per_atom": 0, "magnetic_order": "none"}, "notes_on_the_results": {"notes": ["The longitudinal e is largest in size along (x, y, z) = (0.58, 0.58, 0.58), at −0.05 C/m². Of that, −0.03 comes from the electrons with the atoms held, and −0.02 from the atoms' shifts.", "A plate's most nearly longitudinal thickness vibration has a coupling k² of up to 0.1%, with the plate's normal along (x, y, z) = (0.66, 0.59, 0.45). Along it, the static permittivity with the cell held is 5.0, and the stiffness against stretching is 46 GPa. A shear thickness vibration's k² is up to 0.3%, with the normal along (x, y, z) = (0.00, 0.77, 0.64). Its motion is along (x, y, z) = (1.00, 0.00, 0.00), with an e of 0.05 C/m² in size and a stiffness at zero field of 14.6 GPa. The static permittivity along that normal is 5.3.", "In a film that its substrate holds in the plane, the transverse coefficient e₃₁,f, which is the charge on its faces for a stretch in the plane, is up to 0.07 C/m² in size, with the film's normal along b. With that normal, e₃₁,f is −0.07 C/m² for a stretch along (x, y, z) = (0.71, 0.00, 0.71), against +0.07 for one across that. Of the −0.07, −0.03 comes from the electrons with the atoms held, and −0.04 from the atoms' shifts. The harvesting figure e₃₁,f²/ε is up to 0.10 GPa, with the normal along b, where the film's relative permittivity is 5.0.", "In size, the largest longitudinal d is 1.4 pC/N, along (x, y, z) = (0.58, 0.58, 0.58). The largest voltage coefficient g of a plate with electrodes on its faces, which is d over the free crystal's permittivity, both along its normal, is 31.8 mV m/N, along (x, y, z) = (0.59, 0.59, 0.56). The largest shear coefficient of any cut is 3.2 pC/N in size, with the field along c, and the shear in the plane normal to the field. The crystal isn't polar, so an equal pressure on all sides gives no polarisation.", "No total e here reaches 0.1 C/m², and two programs' values can differ by 0.02 C/m², so e and the figures that follow from it are rough."]}, "run_times": {"this_property": ["r²SCAN DFPT Γ-point phonons, permittivity and Born charges with their ground state (56 atoms, 18 k-points, further k-points of its own for the field's response): 3.0 min on 16 vCPUs (Intel Xeon).", "r²SCAN single point with Berry-phase polarisation, 7 runs (56 atoms, 48 k-points): 14 to 33 s each on 16 vCPUs (Intel Xeon), summing to 2.6 min.", "Together these used 90 vCPU-minutes."]}}